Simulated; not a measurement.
{"formula": "Bi2O3", "space_group": "P2_1/c", "property": "relaxed structure and ground state", "method": {"name": "PBE0", "program": "dft", "in_general": "The crystal is relaxed with density functional theory in a plane-wave PAW code, using PBE0, a hybrid functional with a quarter of exact exchange, with spin. DFT starts from a learned potential's guess (PET-MAD or PET-OMat) where that lies near the starting structure, and from the starting structure too where the guess goes far. A few collinear magnetic orders are tried wherever a moment survives, and the relaxation keeps the starting symmetry unless such an order lowers it. All this is at 0 K, for perfectly ordered crystals, without zero-point energy, spin–orbit coupling, a Hubbard U or long-range dispersion forces. Here r²SCAN relaxes each crystal first and searches its magnetic orders. PBE0 then relaxes it again on a coarser k-mesh, and its energy is corrected to the usual mesh by the change that r²SCAN shows between the two. In HSE06, where we tested it, that leaves an error of about 2 meV per atom in an insulator, and up to 20 in a metal. Where both functionals give a crystal no moments and a gap of over 0.15 eV, and r²SCAN shows that the coarser mesh displaces its structure, that is corrected in the same way.", "caveats": ["Spin–orbit coupling, which is left out, may narrow this gap. In our tests on 266 insulators with bismuth, pooled over methods from PBE and r²SCAN to hybrids and G₀W₀, it took 0.45 eV off the gap in the median, and up to 1.7."]}, "structure": {"cell": {"a": 5.83, "b": 8.409, "c": 7.548, "beta": 113.11}, "sites": [["Bi", "4e", 0.0243, 0.1763, 0.3598], ["Bi", "4e", 0.4564, 0.5378, 0.7224], ["O", "4e", 0.2346, 0.525, 0.9935], ["O", "4e", 0.265, 0.5466, 0.3706], ["O", "4e", 0.276, 0.1895, 0.2092]], "relaxed_in": "PBE0", "starting_structure": "a measured one from the Crystallography Open Database", "before_relaxation": {"space_group": "P2_1/c", "cell": {"a": 5.844, "b": 8.157, "c": 7.503, "beta": 112.97}, "sites": [["Bi", "4e", 0.0227, 0.1837, 0.3615], ["Bi", "4e", 0.4599, 0.5426, 0.7238], ["O", "4e", 0.232, 0.5283, 0.9894], ["O", "4e", 0.2649, 0.5477, 0.3728], ["O", "4e", 0.2771, 0.1957, 0.2074]]}}, "values": {"volume_Å3_per_atom": 17.02, "density_g_per_cm3": 9.09, "formation_energy_eV_per_atom": -1.126, "band_gap_eV": 4.26, "least_direct_gap_eV": 4.38, "magnetic_order": "none"}, "measured": ["Measured at an unlisted temperature: a = 5.844 Å, b = 8.157 Å, c = 7.503 Å and β = 112.97° (Ivanov et al., Powder Diffraction 16, 227, 2001; COD 1526458). The relaxed volume is 3.4% larger. In the measured cell, the relaxed fractional coordinates put every atom within 0.07 Å of its measured place."], "notes_on_the_results": {"notes": ["Relaxed Bi₂O₃: space group P2_1/c, 20 atoms in the primitive cell, 17.02 Å³ per atom, 9.09 g/cm³", "Neighbours: Bi1 has 5 O (3 at 2.10 to 2.18 and 2 at 2.54 to 2.71 Å). Bi2 has 6 O at 2.13 to 2.82 Å. O1 has 4 Bi (2 at 2.10 to 2.26 and 2 at 2.54 to 2.82 Å, the nearest two 111° apart). O2 has 3 Bi (1 at 2.13, 1 at 2.18 and 1 at 2.44 Å, the nearest two 111° apart). O3 has 4 Bi (1 at 2.16, 1 at 2.18 and 2 at 2.71 Å, the nearest two 110° apart). The shortest Bi–Bi distance is 3.55 Å.", "The strongest bonds, judged by their lengths, form layers, and the shortest contact between those is Bi–O at 2.71 Å. The longer bonds between the layers would make it count as three-dimensional if all were about 0.1 Å shorter, so calling it layered says little about how firmly the layers hold.", "Formation energy: −1.126 eV per atom, from rhombohedral Bi (space group R-3m) and O₂ molecules.", "Magnetism: no moments.", "r²SCAN had relaxed the crystal to 16.70 Å³ per atom.", "Band gap (PBE0): 4.26 eV, indirect, from a point near k = (0.13, 0, −0.53) to a point near k = (0.31, 0.02, 0.21). At their nearest, the two edges' k-points lie 0.25 Å⁻¹ apart. The least direct gap is 4.38 eV, at a point near k = (0.31, 0.02, 0.21). Spin–orbit coupling, which is left out, may narrow this gap. In our tests on 266 insulators with bismuth, pooled over methods from PBE and r²SCAN to hybrids and G₀W₀, it took 0.45 eV off the gap in the median, and up to 1.7. On this structure r²SCAN's gap is 2.94 eV, from a point near k = (0.13, 0, −0.53) to a point near k = (0, 0.08, 0), and its least direct gap is 3.09 eV. Here k is in the reciprocal axes of the conventional cell."]}, "run_times": {"this_calculation": ["r²SCAN single point, 2 runs (20 atoms): 9 s (20 k-points) and 64 s (36 k-points, spin-polarised) on 4 vCPUs.", "r²SCAN single point, 2 runs (20 atoms, 120 k-points): 7 to 9 s each on 16 vCPUs.", "r²SCAN relaxation (20 atoms, 36 k-points, 8 steps): 26 s on 16 vCPUs (Intel Xeon).", "PBE0 relaxation (20 atoms, 20 k-points, 9 steps): 8.7 min on 16 vCPUs (AMD EPYC).", "r²SCAN single point with band energies, 3 runs (20 atoms, 36 k-points): from 7 s (bands at 53 k-points) to 12 s (bands at 44 k-points) on 16 vCPUs (AMD EPYC), summing to 31 s.", "PBE0 single point with band energies (20 atoms, 36 k-points, bands at 6 k-points): 2.0 min on 16 vCPUs (AMD EPYC).", "Together these used 3.3 vCPU-hours."]}}